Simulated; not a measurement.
{"formula": "K2TeBr6", "space_group": "P4/mnc", "property": "phonon spectrum", "method": {"name": "harmonic phonons by finite displacements in r²SCAN+rVV10", "program": "Our DFT code for the forces and phonopy 4.13 for the interpolation, with our own scripts for the force constants and sums", "known_error": "In our tests of r²SCAN, 11 of 136 crystals with a measured structure had an imaginary mode, and in 7 crystals whose lowest mode was at 20i to 73i cm⁻¹, VASP's lay within 9 cm⁻¹ of it."}, "notes": ["The force constants are from frozen waves at 6 distinct wavevectors, on a superlattice that is at least 14 Å across.", "The LO–TO splitting is from Born charges and ε∞ found by perturbation theory in our DFT code with r²SCAN.", "The optical frequencies at Γ are without the shift of the longitudinal modes.", "The zone's boundary is listed only where a wave doubles the cell.", "The dispersion's lines are in the reciprocal axes of the conventional cell, and run from Γ up to the wave that doubles the primitive cell. A point with * is interpolated, which is least sure for the lowest branches, and can make a real mode imaginary. At ζ = 0 the longitudinal modes have their shift for that direction.", "A negative frequency is an imaginary one.", "The values leave out spin–orbit coupling.", "The remaining notes are on the crystal's structure and ground state.", "A real form can lie above another if it is made at high pressure or temperature. DFT can also misrank two forms, as r²SCAN puts rutile above anatase, and hcp Co above bcc.", "The gap of a halide in r²SCAN+rVV10 is typically 25 to 35% too narrow, by our tests.", "With spin–orbit coupling a gap in r²SCAN+rVV10 is usually too narrow, so it needn't be nearer the real one than the gap without."], "caution": "Some of these results are doubtful; see the notes after them.", "structure": {"cell": {"a": 7.317, "c": 11.037}, "sites": [["K", "4d", 0, 0.5, 0.25], ["Te", "2a", 0, 0, 0], ["Br", "4e", 0, 0, 0.2464], ["Br", "8h", 0.1979, 0.3129, 0]], "relaxed_in": "r²SCAN+rVV10", "starting_structure": "a calculated one from the Materials Project"}, "values": {"has_imaginary_modes": true, "most_imaginary_frequency_cm-1": -21, "most_imaginary_at": "Γ", "highest_frequency_cm-1": 225, "optical_frequencies_at_gamma_cm-1": [-21, -21, 28, 28, 36, 36, 38, 38, 41, 44, 52, 52, 56, 57, 58, 58, 62, 62, 72, 72, 72, 79, 79, 79, 81, 81, 82, 82, 88, 88, 94, 94, 95, 99, 99, 104, 106, 106, 118, 151, 154, 154, 164, 171, 177, 187, 187, 188, 188, 191, 194], "highest_longitudinal_frequency_at_gamma_cm-1": 225, "frequencies_at_zone_boundary_cm-1": {"Z": [14, 14, 14, 14, 28, 28, 28, 28, 38, 38, 41, 41, 41, 41, 50, 50, 54, 54, 60, 60, 60, 60, 73, 73, 73, 73, 86, 86, 89, 89, 89, 89, 90, 90, 95, 95, 95, 95, 106, 106, 113, 113, 154, 154, 157, 157, 174, 174, 187, 187, 187, 187, 213, 213], "X": [20, 20, 26, 26, 27, 27, 35, 35, 39, 39, 43, 43, 43, 43, 48, 48, 59, 59, 60, 60, 67, 67, 72, 72, 75, 75, 84, 84, 85, 85, 88, 88, 91, 91, 96, 96, 96, 96, 105, 105, 106, 106, 155, 155, 156, 156, 173, 173, 175, 175, 193, 193, 216, 216], "M": [20, 20, 32, 32, 35, 35, 37, 37, 39, 39, 43, 43, 48, 48, 49, 49, 57, 57, 59, 59, 69, 69, 72, 72, 77, 77, 81, 81, 82, 82, 87, 87, 92, 92, 94, 94, 100, 100, 104, 104, 104, 104, 151, 151, 162, 162, 172, 172, 194, 194, 194, 194, 197, 197], "R": [21, 21, 25, 25, 27, 27, 33, 33, 36, 36, 43, 43, 49, 49, 50, 50, 54, 54, 64, 64, 69, 69, 75, 75, 76, 76, 79, 79, 80, 80, 88, 88, 92, 92, 95, 95, 98, 98, 103, 103, 110, 110, 155, 155, 157, 157, 173, 173, 174, 174, 181, 181, 225, 225], "A": [22, 22, 22, 22, 32, 32, 38, 38, 40, 40, 44, 44, 44, 44, 48, 48, 66, 66, 66, 66, 69, 69, 74, 74, 80, 80, 80, 80, 83, 83, 83, 83, 84, 84, 96, 96, 99, 99, 103, 103, 103, 103, 155, 155, 156, 156, 172, 172, 196, 196, 196, 196, 199, 199]}, "dispersion_cm-1": {"(ζ, 0, 0)": {"ζ = 0": [-21, -21, 0, 0, 0, 28, 30, 36, 36, 38, 41, 44, 44, 52, 52, 56, 57, 58, 60, 62, 62, 72, 72, 72, 79, 79, 81, 81, 82, 82, 84, 88, 88, 94, 95, 99, 99, 99, 104, 106, 106, 118, 151, 153, 154, 164, 171, 177, 187, 187, 188, 191, 194, 223], "ζ = 1/4*": [-15, -10, 14, 18, 26, 30, 33, 34, 35, 42, 43, 44, 45, 48, 49, 52, 53, 59, 61, 64, 65, 66, 73, 73, 77, 77, 81, 82, 82, 85, 86, 87, 89, 92, 94, 98, 98, 99, 104, 105, 105, 112, 153, 153, 154, 159, 171, 176, 181, 183, 192, 194, 201, 222], "ζ = 1/2": [20, 20, 26, 26, 27, 27, 35, 35, 39, 39, 43, 43, 43, 43, 48, 48, 59, 59, 60, 60, 67, 67, 72, 72, 75, 75, 84, 84, 85, 85, 88, 88, 91, 91, 96, 96, 96, 96, 105, 105, 106, 106, 155, 155, 156, 156, 173, 173, 175, 175, 193, 193, 216, 216]}, "(ζ, ζ, 0)": {"ζ = 0": [-21, -21, 0, 0, 0, 28, 30, 36, 36, 38, 41, 44, 44, 52, 52, 56, 57, 58, 60, 62, 62, 72, 72, 72, 79, 79, 81, 81, 82, 82, 84, 88, 88, 94, 95, 99, 99, 99, 104, 106, 106, 118, 151, 153, 154, 164, 171, 177, 187, 187, 188, 191, 194, 223], "ζ = 1/4*": [-7, 14, 22, 24, 30, 34, 35, 36, 38, 41, 42, 44, 44, 45, 46, 51, 53, 60, 62, 63, 64, 66, 70, 73, 77, 80, 82, 82, 84, 84, 86, 87, 88, 92, 96, 96, 97, 99, 104, 104, 105, 108, 151, 153, 157, 158, 171, 176, 191, 193, 193, 194, 198, 210], "ζ = 1/2": [20, 20, 32, 32, 35, 35, 37, 37, 39, 39, 43, 43, 48, 48, 49, 49, 57, 57, 59, 59, 69, 69, 72, 72, 77, 77, 81, 81, 82, 82, 87, 87, 92, 92, 94, 94, 100, 100, 104, 104, 104, 104, 151, 151, 162, 162, 172, 172, 194, 194, 194, 194, 197, 197]}, "(0, 0, ζ)": {"ζ = 0": [-21, -21, 0, 0, 0, 28, 28, 36, 36, 38, 38, 41, 44, 52, 52, 56, 57, 58, 58, 62, 62, 72, 72, 72, 79, 79, 79, 81, 81, 82, 87, 88, 88, 94, 94, 95, 99, 99, 106, 106, 113, 118, 151, 153, 154, 164, 171, 177, 187, 187, 188, 188, 194, 225], "ζ = 1/4*": [-15, -15, 11, 11, 21, 27, 27, 34, 34, 38, 38, 45, 45, 48, 48, 53, 54, 59, 59, 62, 62, 65, 72, 72, 76, 76, 83, 84, 85, 85, 87, 89, 89, 94, 94, 94, 98, 98, 106, 106, 113, 116, 153, 154, 154, 161, 172, 176, 187, 187, 188, 188, 201, 222], "ζ = 1/2": [14, 14, 14, 14, 28, 28, 28, 28, 38, 38, 41, 41, 41, 41, 50, 50, 54, 54, 60, 60, 60, 60, 73, 73, 73, 73, 86, 86, 89, 89, 89, 89, 90, 90, 95, 95, 95, 95, 106, 106, 113, 113, 154, 154, 157, 157, 174, 174, 187, 187, 187, 187, 213, 213]}}, "density_of_states": {"bin_width_cm-1": 20, "percent_of_modes": [3, 14, 16, 16, 21, 8, 0, 7, 5, 7, 3, 1], "percent_imaginary": 0.6}, "mean_frequency_cm-1": null, "zero_point_energy_meV_per_atom": null, "vibrational_entropy_J_per_K_mol_atoms": null, "isochoric_heat_capacity_J_per_K_mol_atoms": null}, "ground_state": {"method": "r²SCAN+rVV10", "program": "our DFT code", "energy_above_hull_meV_per_atom": 8, "magnetic_order": "none"}, "notes_on_the_results": {"notes": ["There are imaginary modes at 1 of the 6 wavevectors that were calculated. The lowest calculated mode is 21i cm⁻¹ at Γ. It has 77% of its kinetic energy on Br and 23% on K. K moves furthest. So the crystal would probably distort at 0 K, unless zero-point motion prevents it. Heat can make such a structure stable, which harmonic phonons can't show.", "The sums over the modes don't count as values, since they need every mode to be real. With every imaginary mode, which is 0.6% of all, taken as a real one of the same size, the sums over the zone give a mean frequency of 90 cm⁻¹, a zero-point energy of 16.8 meV per atom, and at 298 K an entropy of 50.9 and a heat capacity of 24.4 J/(K·mol of atoms). The lowest gap in the spectrum runs from 118 to 151 cm⁻¹.", "The remaining notes are on the crystal's structure and ground state.", "The crystal lies 8 meV per atom above another structure of this formula, a measured one (COD 2107057) in space group P2_1/c."]}, "run_times": {"this_property": ["Our DFT code, r²SCAN+rVV10 single point (18 atoms, 64 k-points): 25 s on 4 vCPUs (AMD EPYC).", "Our DFT code, r²SCAN+rVV10 single point, 39 runs: from 13 s (18 atoms, 64 k-points) to 63 s (36 atoms, 32 k-points) on 16 vCPUs (AMD EPYC), summing to 21 min.", "Our DFT code, r²SCAN DFPT permittivity and Born charges with their ground state (18 atoms, 36 k-points, further k-points of its own for the field's response): 22 s on 16 vCPUs (AMD EPYC).", "phonopy, phonon spectrum and thermal properties from given force constants (18 atoms): 3 s on 4 vCPUs (AMD EPYC).", "phonopy, phonon density of states from given force constants (18 atoms): 2 s on 4 vCPUs (AMD EPYC).", "phonopy, phonon dispersion from given force constants (18 atoms): 2 s on 4 vCPUs (AMD EPYC).", "Together these used 5.7 vCPU-hours."]}}